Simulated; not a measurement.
{"material": "amorphous Y₃₉Si₃₃Al₂₈ oxide", "family": "silicate glasses and oxynitrides", "design": {"base": "Al", "second": "Y", "second_percent": 39, "third": "Si", "third_percent": 33, "fourth": null, "fourth_percent": 0, "nitrogen": 0}, "nominal_atomic_percent": {"Al": 10.51, "O": 62.48, "Si": 12.38, "Y": 14.63}, "method": "The learned potential PET-MAD-S 1.6 cooled 6 melts of about 98 atoms (starting temperature 3800 to 4300 K) at 84 to 94 K/ps, with its pressure corrected to DFT's, to 45% of their starting temperature, and then to 300 K in a few ps. r²SCAN+rVV10 then relaxed each glass's atoms and volume at 0 K. Springs kept the hot anions from pairing. So fast a quench leaves more disorder than a real glass has, and the composition may really crystallise or unmix. VASP then calculated the cells in r²SCAN+rVV10 at one k-point, without spin. A cell counts as relaxed if no force is over 0.15 eV/Å. A learned potential proposes how the ions follow a strain or a field, and directions in which it slides are pinned. That can leave one cell's modulus a fifth too high. The moduli are Voigt's averages, an upper bound. Neighbours are counted within 1.32 times the cation's usual distance to its three nearest anions, and their means are over the cations. The mean bond length averages each kind of bond's median. The formation energy is from the elements' crystals and molecules, whose runs had their own cutoff and k-meshes, with no correction. The electrons' responses are plain r²SCAN's. The spectrum is of independent electrons on a finer mesh, with the empty bands raised by HSE06's shift. Tauc's line is fitted where α is 30,000 to 200,000 per cm, and no gap is given where it ends well below the cells' lowest transitions. The index is at 633 nm, from ε∞ in a finite field, with that spectrum's dispersion.", "check_against_measurements": {"summary": "Against measurements on dense films and bulk glasses of oxides and oxynitrides, this method's mean error, and its root-mean-square error in a change, were: density 1% low and 5% (45 cases); Young's modulus 18% low and 21% (29 cases); index 1% high and 3% (34 cases); dielectric constant κ 3% low and 37% (76 cases); Tauc gap 13% low and 23% (31 cases, and 1 with no value). Over amorphous materials of all sorts, they were 1% high and 2% for 50 bond lengths, and 1% high and 13% for 53 coordination numbers. No formation energy or thermal conductivity was compared.", "properties": {"density": {"bar": "met", "least_change_taken_as_resolved": "12%"}, "Young's modulus": {"bar": "missed, with an error in a change of 21% (23% among films), against a bar of 11% and 64% for predicting no change", "least_change_taken_as_resolved": "26%"}, "refractive index": {"bar": "missed, with an error in a change of 4.1% among films, against a bar of 3.5% and 19% for predicting no change", "least_change_taken_as_resolved": "7%"}, "dielectric constant κ": {"bar": "missed, with an error in a change of 37% (45% among films), against a bar of 15% and 90% for predicting no change", "least_change_taken_as_resolved": "45%"}, "Tauc gap": {"bar": "missed, with an error in a change of 23%, against a bar of 9% and 39% for predicting no change", "least_change_taken_as_resolved": "26%"}, "mean bond length": {"bar": "missed, with an error in a change of 2.7% among films, against a bar of 2% and 22% for predicting no change", "least_change_taken_as_resolved": "4%"}, "mean coordination number": {"bar": "missed, with an error in a change of 13% (15% among films), against a bar of 10% and 69% for predicting no change", "least_change_taken_as_resolved": "17%"}}}, "density_g_per_cm3": {"mean": 3.801, "standard_error": 0.039, "cells": 6}, "youngs_modulus_gpa": {"mean": 104.983, "standard_error": 5.062, "cells": 6}, "refractive_index": {"mean": 1.75, "standard_error": 0.006, "cells": 4}, "static_dielectric_constant": {"mean": 10.839, "standard_error": 0.533, "cells": 4}, "tauc_gap_ev": {"mean": 6.074, "standard_error": 0.034, "cells": 4}, "mean_coordination": {"mean": 5.086, "standard_error": 0.05, "cells": 6}, "mean_bond_length_angstrom": {"mean": 2.011, "standard_error": 0.003, "cells": 6}, "formation_energy_ev_per_atom": {"mean": -3.396, "standard_error": 0.005, "cells": 6}, "reuss_lower_bound_on_youngs_modulus_gpa": 94.083, "neighbours": {"Al": {"O": {"number": 4.306, "median_distance_angstrom": 1.779}}, "O": {"Al": {"number": 0.726, "median_distance_angstrom": 1.779}, "Si": {"number": 0.799, "median_distance_angstrom": 1.63}, "Y": {"number": 1.53, "median_distance_angstrom": 2.319}}, "Si": {"O": {"number": 4.027, "median_distance_angstrom": 1.63}}, "Y": {"O": {"number": 6.547, "median_distance_angstrom": 2.319}}}, "spectrum": {"note": "Near and below the gap it includes the defect states that so fast a quench leaves.", "photon_energy_ev": [5.1, 5.6, 6.1, 6.6, 7.1, 7.6, 8.1, 8.6, 9.1], "epsilon_2": [0.001, 0.004, 0.03, 0.173, 0.527, 1.049, 1.725, 2.335, 2.833]}, "notes_on_the_results": {"remarks": ["HSE06's highest filled and lowest empty levels at Γ, which may be a defect's, lie 5.65, 5.73, 5.75, 5.06 eV apart in the cells. It puts the six levels on each side of the gap 1.16 eV further apart, on average, than r²SCAN does.", "Tauc's line is fitted to the cells' mean r²SCAN spectrum of independent electrons, raised by that much, where α is 30,000 to 200,000 cm⁻¹. α first reaches 10,000 cm⁻¹ at 6.30 eV and 100,000 cm⁻¹ at 7.20 eV.", "The cells' own indices are 1.757, 1.763, 1.743, 1.737, and those cells' mean density is 3.807 g/cm³."]}, "run_times": ["melt and quench on the learned potential PET-MAD-S 1.6 (with VASP's single points, to correct its pressure), 6 runs (96 to 101 atoms): 2,852 to 7,484 s each on 4 vCPUs (AMD EPYC, Intel Xeon).", "r²SCAN+rVV10 relaxation in VASP, 6 runs (96 to 101 atoms): 209 to 759 s each on 16 vCPUs (AMD EPYC, Intel Xeon).", "r²SCAN response to a field in VASP, 4 runs (96 to 101 atoms): 828 to 1,601 s each on 16 vCPUs (AMD EPYC, Intel Xeon).", "r²SCAN+rVV10 force constants in VASP, 4 runs (96 to 101 atoms): 436 to 620 s each on 16 vCPUs (AMD EPYC, Intel Xeon).", "r²SCAN+rVV10 elastic constants in VASP, 6 runs (96 to 101 atoms): 664 to 1,549 s each on 16 vCPUs (AMD EPYC, Intel Xeon).", "HSE06 levels in VASP, 4 runs (96 to 101 atoms): 127 to 545 s each on 16 vCPUs (AMD EPYC, Intel Xeon).", "r²SCAN optical spectrum in VASP, 4 runs (96 to 101 atoms): 595 to 770 s each on 16 vCPUs (AMD EPYC, Intel Xeon)."]}